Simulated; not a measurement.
{"formula": "Ca3YMn3O3(BO3)4", "space_group": "Pm", "property": "effective masses", "method": {"name": "r²SCAN+U without spin–orbit coupling or phonons, as the bare bands' conductivity masses, averaged over each edge's carriers at 300 K", "program": "The DFT code and BoltzTraP2 26.3.1"}, "notes": ["A carrier's mass is the harmonic mean over directions.", "The distance to the next band is the least at one k-point, among the states within 0.1 eV of the edge.", "A density-of-states mass is that of one band with both spins which would hold as many carriers.", "The moments are held in their order, which a real crystal may have lost at 300 K. Another order, even of nearly the same energy, can halve or double a heavy mass.", "These masses can depend strongly on the U, and with the same U two codes differed by a quarter in one of our tests. Real carriers in such a crystal may hop as small polarons, which are left out.", "Coordinates of k are in the reciprocal axes of the conventional cell.", "The remaining notes are on the crystal's structure and ground state.", "In our tests on oxides, the gap in r²SCAN with a U missed measured ones by 0.5 eV on average, and was about as often too wide as too narrow.", "r²SCAN+U can choose the wrong magnetic order, or give one to a crystal that really has none."], "caution": "Some of these results are doubtful; see the notes after them.", "structure": {"cell": {"a": 10.54, "b": 5.96, "c": 10.521, "beta": 119.67}, "sites": [["Ca", "1a", 0, 0, 0], ["Ca", "1a", 0.0443, 0, 0.491], ["Ca", "1a", 0.1991, 0, 0.8439], ["Ca", "1a", 0.5494, 0, 0.0338], ["Ca", "1b", 0.1246, 0.5, 0.2845], ["Ca", "1b", 0.714, 0.5, 0.9148], ["Y", "1b", 0.5293, 0.5, 0.5076], ["Y", "1b", 0.7557, 0.5, 0.3288], ["Mn", "2c", 0.3628, 0.2522, 0.6711], ["Mn", "2c", 0.369, 0.2518, 0.1753], ["Mn", "2c", 0.8663, 0.251, 0.6775], ["B", "1a", 0.3235, 0, 0.3955], ["B", "1a", 0.6294, 0, 0.7167], ["B", "1a", 0.6516, 0, 0.4026], ["B", "1b", 0.0862, 0.5, 0.9456], ["B", "1b", 0.0972, 0.5, 0.6266], ["B", "1b", 0.4102, 0.5, 0.9512], ["B", "2c", 0.8606, 0.2557, 0.1791], ["O", "1a", 0.2507, 0, 0.0873], ["O", "1a", 0.2625, 0, 0.4834], ["O", "1a", 0.3882, 0, 0.7872], ["O", "1a", 0.553, 0, 0.2571], ["O", "1a", 0.7772, 0, 0.7717], ["O", "1a", 0.9597, 0, 0.6552], ["O", "1b", 0.1856, 0.5, 0.0935], ["O", "1b", 0.3354, 0.5, 0.5468], ["O", "1b", 0.4611, 0.5, 0.8532], ["O", "1b", 0.4983, 0.5, 0.2721], ["O", "1b", 0.7654, 0.5, 0.6981], ["O", "1b", 0.9475, 0.5, 0.5742], ["O", "2c", 0.0374, 0.2984, 0.8717], ["O", "2c", 0.1702, 0.2984, 0.6536], ["O", "2c", 0.3541, 0.2054, 0.3525], ["O", "2c", 0.3837, 0.2978, -0.001], ["O", "2c", 0.5571, 0.2052, 0.6894], ["O", "2c", 0.7007, 0.2065, 0.4738], ["O", "2c", 0.712, 0.2758, 0.1166], ["O", "2c", 0.9274, 0.2653, 0.0974], ["O", "2c", 0.939, 0.2729, 0.3288]], "relaxed_in": "r²SCAN+U (U = 1.7 eV on Mn)", "starting_structure": "a calculated one from the Materials Project"}, "values": {"electron_mass_mₑ": 4.2, "electron_masses_by_direction_mₑ": {"along b": 2.1, "at 9° from a": 7.1, "at 9° from the normal to the ab plane": 8.8}, "electron_density_of_states_mass_mₑ": 3.2, "effective_density_of_conduction_states_at_300_K_per_cm3": 1.4e+20, "conduction_bottom_at": "near k = (0.59, 0.5, −0.3)", "distance_to_the_next_conduction_band_of_its_spin_eV": 0.08, "distance_to_the_conduction_bottom_of_the_other_spin_eV": 1.33, "hole_mass_mₑ": 4.8, "hole_masses_by_direction_mₑ": {"along b": 2.0, "at 4° from a": 12, "at 4° from the normal to the ab plane": 46}, "hole_density_of_states_mass_mₑ": 3.7, "effective_density_of_valence_states_at_300_K_per_cm3": 1.8e+20, "valence_top_at": "zone-boundary point k = (0.5, 0, 0)", "distance_to_the_next_valence_band_of_its_spin_eV": 0.02, "distance_to_the_valence_top_of_the_other_spin_eV": 1.45}, "ground_state": {"method": "r²SCAN+U", "program": "dft", "energy_above_hull_meV_per_atom": 17, "magnetic_order": "ferromagnetic"}, "notes_on_the_results": {"notes": ["The gap of these bands, 1.62 eV, is well under HSE06's, 3.15, but HSE06 can overstate the gaps of such compounds, so either may be the nearer."], "on_the_method": {"known_error": "We have no test on magnets or on bands as narrow as its electrons' and holes', whose masses depend strongly on the functional and the U, and whose real carriers often hop as small polarons."}}, "run_times": {"this_property": ["r²SCAN+U single point with band energies, 8 runs (52 atoms, 80 k-points, spin-polarised): from 1.7 min (bands at 2 k-points) to 7.7 min (bands at 226 k-points) on 16 vCPUs (AMD EPYC), summing to 36 min.", "BoltzTraP2, band interpolation and Boltzmann transport (52 atoms, 10 bands, 262 irreducible k-points): 4 s on 4 vCPUs (AMD EPYC).", "Together these used 9.6 vCPU-hours."]}}